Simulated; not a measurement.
{"formula": "CeO2", "space_group": "Fm-3m", "property": "a calculation that gave no result", "of": {"calculation": "a search for hops in a learned potential", "settings": {"ion": "O", "by": "interstitial"}}, "method": {"name": "a search for hops in a learned potential, for the crystal as relaxed in r²SCAN", "program": "UPET 0.3.1, and the DFT code"}, "notes": ["The remaining notes are on the crystal's structure and ground state.", "The gap in r²SCAN is typically 20 to 30% too narrow, by our tests."], "structure": {"cell": {"a": 5.438}, "sites": [["Ce", "4a", 0, 0, 0], ["O", "8c", 0.25, 0.25, 0.25]], "relaxed_in": "r²SCAN", "starting_structure": "a measured one from the Crystallography Open Database"}, "ground_state": {"method": "r²SCAN", "program": "dft", "energy_above_hull_meV_per_atom": 0, "magnetic_order": "none"}, "notes_on_the_results": {"notes": ["No barrier is given for interstitial O, since the learned potential PET-OMat lets the extra O bond to another, as a neutral atom would and an ion wouldn't, so it may have missed the ion's own hops. So DFT had no sound path to calculate. The search ran in the learned potential PET-OMat, in a supercell of 48 atoms that repeats every 9.4 Å, with the crystal's lattice held. The interstitial and its saddles were then relaxed again in a cell of 192 atoms (15.4 Å), whose energies are given. The potential has no notion of charge. The interstitial can rest in several forms. Form A is at (0.09, 0.09, 0.41), with 1 O at 1.45 Å. Form B, which is 0.35 eV higher, is at (0.12, 0.25, 0.25), with 1 O at 1.40 Å. Energies are counted from the interstitial's lowest form. The interstitial's lowest hops are one from form A to form B, of 1.55 Å along ⟨111⟩, with its saddle at 0.40 eV; one from form B to form B, of 0.70 Å along ⟨100⟩, at 0.40 eV; one from form A to form A, of 0.93 Å along ⟨100⟩, at 0.81 eV (1.15 in the smaller cell); one from form A to form B, of 2.22 Å along ⟨211⟩, at 0.91 eV (1.15 in the smaller cell); one from form A to form A, of 1.61 Å along ⟨111⟩, at 0.91 eV (1.15 in the smaller cell). Of 9 candidate hops, 7 were followed to a saddle. As the potential relaxes them, without DFT, the hops that it followed to a saddle cross the crystal in all three directions at 0.81 eV, which fails a check and may be far off. That figure doesn't count as a value. Every barrier, place, length and energy here, but the perfect crystal's, comes from structures that the learned potential relaxed and DFT didn't. The potential's own figures are also in doubt, since the top of a hop that may decide the barrier changes from 1.15 to 0.81 eV between supercells of 48 and 192 atoms. Within one search, any second potential only recalculates the energies, with no atom moved, and its figures aren't given here."]}, "run_times": {"this_calculation": ["The learned potential PET-OMat, relaxations and nudged elastic bands for an interstitial's hops (49 atoms, at least 7 paths, minima and saddles relaxed again with 193 atoms): 22 min on 16 vCPUs (AMD EPYC)."]}}